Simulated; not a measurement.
{"subject": "Segregation of Al to the coincidence interface of Cu(111) with Ti-terminated TiN(111)", "series": ["Guests at the coincidence interface of Cu(111) with Ti-terminated TiN(111), in which the guest changes", "Al at the interfaces of Cu (fcc), in which the other material or the faces that meet changes"], "method": "Plane-wave PAW r²SCAN, at a cutoff of 510 eV, with no spin–orbit coupling, zero-point energy or entropy. The periodic cell has 147 sites and one guest for every 0.66 nm² of the interface, 8.8 Å from its images. Its size is fixed, and its second interface, whose atoms are held, is 14.7 Å away across the Cu. The learned potential PET-MAD proposed forms at the interface from 19 starts. r²SCAN relaxed 6 of those forms, mostly the likeliest to be lowest. The perfect crystal, in a cell of 108 sites, was searched likewise. The starts had the guest both on sites and in holes, and an atom that it replaces goes to the perfect crystal. A guest beside a vacancy wasn't tried, and a large one may lie lower there. Nor was it tried on the sites of the TiN or inside that, where it may lie lower. Relaxations ran to 0.015 eV/Å, looser than the program's default, on 6 k-points with a Gaussian smearing of 0.25 eV. Each energy is a single point on 35 k-points, at a smearing of 0.15 eV, with a search for lower electronic states, extrapolated to no smearing. In those the program solves a few k-points and interpolates to the rest, which isn't its default, and the search's trials take a coarser mesh. The other cells' meshes are about as dense. The other methods are such single points on r²SCAN's lowest structures, scaled to their own volume of Cu: PBEsol (480 eV, lengths × 0.9964) and RPBE (480 eV, lengths × 1.0269). Neighbours are an element's atoms up to 1.25 times as far as its nearest. A segregation energy is a form's energy less that of the guest's lowest form in the perfect crystal, so a negative one means that the interface binds it. Whether the guest would dissolve or precipitate isn't tested.", "known_errors": "In our tests on 6 cases at interfaces, twice the area moved the lowest segregation energy by 0.04 eV on average (8% of the mean size, and at most 0.11 eV), and the change in the work of separation by 0.07 eV on average (8% of the mean size, and at most 0.18 eV). Harder searches on other potentials found a form over 0.05 eV lower, in the bulk or at the interface, in none of 20 random cases, and on the faces in 4 of 20. None of those tests had a compound wire or SiO2. ", "lab_check": "Too few measurements could be compared to pass or fail our segregation energies at interfaces. Against the only one, a loosely measured enthalpy at Al's interface with Al₂O₃, r²SCAN bound the guest too weakly, by 57% of the measured size.", "clean_interface": {"method": "r²SCAN", "surface_cells_of_wire_and_partner": [4, 3], "angle_between_their_shortest_lattice_vectors_deg": 30.0, "wire_strain_percent": 0, "partner_principal_strains_percent": [-2.4, -2.4], "wire_thickness_A": 14.7, "partner_thickness_A": 9.6, "wire_atoms_in_a_full_layer": 12, "wire_atoms_added_at_the_interface": 0, "wires_outer_layers": [{"atoms": 12, "spacing_from_the_partners_first_layer_A": 2.27}], "pairs_across_the_interface": {"Cu-N": {"shortest_A": 3.52}, "Cu-Ti": {"shortest_A": 2.5, "within_3.5_A": {"pairs_per_nm2": 54.2, "mean_A": 2.87}}}, "work_of_separation_J_m2": 3.65, "work_of_parting_one_layer_within_the_wire_J_m2": 3.0, "found_by": "learned potentials' searches over translations and the number of the wire's atoms, with the lowest forms relaxed in r²SCAN. The orientation and termination were chosen, and the interface was kept sharp."}, "in_the_perfect_crystal": [{"form": "in place of Cu", "r²SCAN": {"site_without_the_guest": {"neighbours": "12 Cu at a mean 2.53 Å", "Voronoi_volume_A3": 11.4}, "guest_to_neighbours_A": {"Cu": [2.54, 2.54, 2.54, 2.54, 2.54, 2.54, 2.54, 2.54, 2.54, 2.54, 2.55, 2.55]}, "guest_Voronoi_volume_A3": 11.7, "largest_move_of_the_host_A": 0.02, "guest_Bader_charge_e": 1.75, "guest_Hirshfeld_moment_muB": 0.0}, "PBEsol": {"guest_Hirshfeld_moment_muB": 0.0}, "RPBE": {"guest_Hirshfeld_moment_muB": 0.0}}], "at_the_interface": [{"form": "in place of Cu, 1.1 Å from the plane", "such_places_per_nm2": 4.52, "r²SCAN": {"site_without_the_guest": {"neighbours": "9 Cu at a mean 2.55 Å and 3 Ti at a mean 2.75 Å", "Voronoi_volume_A3": 12.3}, "guest_to_neighbours_A": {"Cu": [2.41, 2.41, 2.41, 2.57, 2.57, 2.57, 2.66, 2.66, 2.67], "Ti": [2.81, 2.82, 2.82]}, "guest_Voronoi_volume_A3": 12.5, "largest_move_of_the_host_A": 0.04, "guest_Bader_charge_e": 1.15, "guest_Hirshfeld_moment_muB": 0.0, "segregation_energy_eV": -0.16}, "PBEsol": {"guest_Hirshfeld_moment_muB": 0.0}, "RPBE": {"guest_Hirshfeld_moment_muB": 0.0}}, {"form": "in place of Cu, 3.2 Å from the plane", "such_places_per_nm2": 13.55, "r²SCAN": {"site_without_the_guest": {"neighbours": "12 Cu at a mean 2.54 Å", "Voronoi_volume_A3": 11.5}, "guest_to_neighbours_A": {"Cu": [2.51, 2.51, 2.53, 2.53, 2.54, 2.55, 2.56, 2.56, 2.57, 2.58, 2.59, 2.6]}, "guest_Voronoi_volume_A3": 11.7, "largest_move_of_the_host_A": 0.04, "guest_Bader_charge_e": 1.71, "guest_Hirshfeld_moment_muB": 0.0, "segregation_energy_eV": -0.01}}, {"form": "in place of Cu, 3.2 Å from the plane (the tightest site)", "such_places_per_nm2": 4.52, "r²SCAN": {"site_without_the_guest": {"neighbours": "12 Cu at a mean 2.53 Å", "Voronoi_volume_A3": 11.4}, "guest_to_neighbours_A": {"Cu": [2.51, 2.51, 2.51, 2.55, 2.55, 2.55, 2.55, 2.55, 2.56, 2.57, 2.57, 2.57]}, "guest_Voronoi_volume_A3": 11.7, "largest_move_of_the_host_A": 0.04, "guest_Bader_charge_e": 1.73, "guest_Hirshfeld_moment_muB": 0.0, "segregation_energy_eV": 0.0}}, {"form": "in place of Cu, 1.2 Å from the plane (the roomiest site)", "such_places_per_nm2": 13.55, "r²SCAN": {"site_without_the_guest": {"neighbours": "9 Cu at a mean 2.54 Å and 2 Ti at a mean 2.81 Å", "Voronoi_volume_A3": 12.5}, "guest_to_neighbours_A": {"Cu": [2.4, 2.48, 2.51, 2.52, 2.55, 2.6, 2.6, 2.61, 2.66], "Ti": [2.65, 3.04, 3.04]}, "guest_Voronoi_volume_A3": 12.7, "largest_move_of_the_host_A": 0.23, "guest_Bader_charge_e": 1.2, "guest_Hirshfeld_moment_muB": 0.0, "segregation_energy_eV": 0.0}}, {"form": "interstitial, 1.1 Å from the plane", "such_places_per_nm2": 4.52, "r²SCAN": {"nearest_site_of_the_clean_cell_A": 1.47, "guest_to_neighbours_A": {"Cu": [2.33, 2.33, 2.33, 2.57, 2.57, 2.58, 2.59, 2.59, 2.6], "Ti": [2.84, 2.84, 2.84]}, "guest_Voronoi_volume_A3": 11.9, "largest_move_of_the_host_A": 0.91, "guest_Bader_charge_e": 1.43, "guest_Hirshfeld_moment_muB": 0.0, "segregation_energy_eV": 0.89}}, {"form": "near a site of Cu, whose atom it has pushed into a hole, 1.2 Å from the plane", "such_places_per_nm2": 13.55, "r²SCAN": {"site_without_the_guest": {"neighbours": "9 Cu at a mean 2.54 Å and 2 Ti at a mean 2.81 Å", "Voronoi_volume_A3": 12.5}, "guest_off_that_site_A": 0.89, "guest_to_neighbours_A": {"Cu": [2.32, 2.35, 2.38, 2.4, 2.42, 2.57, 2.66, 2.74], "Ti": [2.72, 2.82, 3.4]}, "guest_Voronoi_volume_A3": 12.2, "largest_move_of_the_host_but_for_the_pushed_atom_A": 0.89, "guest_Bader_charge_e": 1.48, "guest_Hirshfeld_moment_muB": 0.0, "segregation_energy_eV": 1.01}}], "lowest_form": {"segregation_energy_eV": {"r²SCAN": -0.16, "PBEsol": -0.12, "RPBE": -0.15}, "agreement": "The methods agree on the sign. In r²SCAN, PBEsol and RPBE the interface binds the guest. They span 0.04 eV, or 25% of the largest."}, "cohesion": {"method": "The cell is parted between its two materials by 13 Å of vacuum, with a dipole correction, and relaxed. The change in the work of separation is the guest's energy on the faces less that in its lowest form at the interface (Rice and Wang's measure), so a positive one strengthens it and a negative one embrittles it. This is ideal brittle parting, with no plasticity, and it matters only as far as the guest gathers there. r²SCAN relaxed 5 of the potential's forms on the faces. The two materials stay joined at the cell's second interface.", "lab_check": "This sort missed its lab check, of the sign of a guest's effect on adhesion. With the guest in the lowest form that counted on either face, r²SCAN (in some cases r²SCAN+rVV10) had the right sign in 12 of 13 cases where it lowers a measured adhesion, and in 6 of 11 where it raises one (3 of 11 before we found values on oxides' faces unsound, and stopped counting them). With the guest kept on the wire's face those were 9 of 13 and 9 of 11. Most of the measurements are loose, and a bare face can be far more reactive than a real one.", "doubts": ["Some of these results are doubtful; see the notes after them."], "with_the_guest_on_the_face_of_the_wire": {"form": "in place of Cu, 0.2 Å beyond the outermost plane of the face of Cu", "r²SCAN": {"site_without_the_guest": {"neighbours": "9 Cu at a mean 2.52 Å"}, "guest_to_neighbours_A": {"Cu": [2.54, 2.54, 2.54, 2.54, 2.54, 2.54, 2.63, 2.63, 2.63]}, "largest_move_of_the_host_A": 0.04, "guest_Bader_charge_e": 1.37, "guest_Hirshfeld_moment_muB": 0.0, "change_in_work_function_eV": 0.0, "segregation_energy_eV": -0.17}, "PBEsol": {"guest_Hirshfeld_moment_muB": 0.0}, "RPBE": {"guest_Hirshfeld_moment_muB": 0.0}, "change_in_work_of_separation_eV_per_guest": {"r²SCAN": -0.01, "PBEsol": -0.06, "RPBE": 0.13}, "at_this_coverage": {"r²SCAN": {"J_m2": 0.0, "percent_of_the_clean_work": -0.1}}, "agreement": "The methods disagree on the sign. In PBEsol it lowers the work of separation of the interface. In RPBE it raises the work of separation of the interface. In r²SCAN the value is within 0.05 eV of zero. They span 0.19 eV, or 146% of the largest."}, "with_the_guest_on_the_face_of_the_other_material": {"form": "added, 2.1 Å beyond the outermost plane of the face of TiN", "r²SCAN": {"guest_to_neighbours_A": {"Ti": [2.68, 2.68, 2.68], "N": [3.66, 3.66, 3.66]}, "largest_move_of_the_host_A": 0.03, "guest_Bader_charge_e": -0.61, "guest_Hirshfeld_moment_muB": 0.16, "change_in_work_function_eV": -0.14, "segregation_energy_eV": 0.8}, "PBEsol": {"guest_Hirshfeld_moment_muB": 0.02}, "RPBE": {"guest_Hirshfeld_moment_muB": 0.05}, "change_in_work_of_separation_eV_per_guest": {"r²SCAN": 0.95, "PBEsol": 0.93, "RPBE": 0.93}, "at_this_coverage": {"r²SCAN": {"J_m2": 0.23, "percent_of_the_clean_work": 6.3}}, "agreement": "The methods agree on the sign. In r²SCAN, PBEsol and RPBE it raises the work of this parting, which isn't the easiest. They span 0.02 eV, or 2% of the largest."}, "notes_on_the_results": {"doubts": ["In r²SCAN, PBEsol and RPBE, on the faces, the cell without the guest is magnetic, and the guest can change its moments.", "The clean Cu parts more easily within itself, so this isn't where the joint would break, and its own atoms may also gain by staying on the other face."]}}, "structure": {"about": "The lowest form at the interface, relaxed in r²SCAN, in Å, from the guest outwards. The interface is normal to z.", "cell": [[7.585, 4.379, 0.0], [-7.585, 4.379, 0.0], [0.0, 0.0, 24.258]], "atoms": "Al 0.00 0.00 0.00; Cu -2.41 0.01 -0.01; Cu 1.21 -2.09 -0.02; Cu 1.22 2.09 -0.02; Cu -0.03 -1.46 -2.11; Cu -1.25 0.76 -2.11; Cu 1.28 0.71 -2.11; Cu -1.33 -2.31 -0.02; Cu 2.66 0.00 -0.01; Cu -1.32 2.31 -0.02; Ti 1.64 0.00 2.28; Ti -0.84 -1.43 2.28; Ti -0.84 1.43 2.28; Cu -2.53 -1.46 -2.10; Cu 2.53 -1.46 -2.10; Cu 0.00 2.92 -2.10; N 0.83 -1.47 3.43; N 0.83 1.47 3.43; N -1.71 0.00 3.44; Ti 1.69 -2.95 2.28; Ti 1.69 2.95 2.28; Ti -3.42 0.00 2.28; Cu -3.85 -2.07 -0.02; Cu 1.28 -3.63 -2.09; Cu -3.86 2.08 -0.02; Cu -3.79 0.70 -2.09; Cu 2.50 2.93 -2.09; Cu 1.26 -0.73 -4.17; Cu -1.27 -0.72 -4.17; Cu 0.00 1.46 -4.17; Cu 3.82 0.76 -2.09; Ti -0.01 0.00 4.67; N 3.35 0.00 3.43; N -1.70 -2.91 3.43; N -1.70 2.91 3.43; Ti 4.22 -1.43 2.27; Ti 4.22 1.43 2.27; Cu 5.06 0.00 0.07; Cu -5.06 0.00 0.08; Cu 0.00 -2.93 -4.15; Cu 2.53 1.46 -4.15; Cu -2.54 1.47 -4.15; Ti 2.52 -1.46 4.65; Ti 2.52 1.46 4.65; Ti -0.01 -2.92 4.65; Ti -0.01 2.92 4.65; Ti -2.54 -1.46 4.65; Ti -2.54 1.46 4.65; Cu 5.02 -1.45 -2.09; N -4.22 -1.47 3.43; N -4.22 1.47 3.43; Cu 3.78 -0.72 -4.15; Cu -2.52 -2.92 -4.15; Cu -1.27 3.64 -4.15; Cu 2.53 -2.92 -4.16; Cu -3.80 -0.73 -4.16; N 1.67 0.00 5.93; N -0.86 -1.46 5.93; N -0.86 1.46 5.93; Cu -0.01 0.00 -6.23; Cu 6.33 0.69 -2.09; Cu 2.52 0.00 -6.22; Cu 1.26 -2.19 -6.22; Cu 1.26 2.19 -6.22; Cu -1.27 -2.19 -6.22; Cu -1.27 2.19 -6.22; Cu -2.54 0.00 -6.22; N 1.67 -2.92 5.92; N 1.67 2.92 5.92; N -3.39 0.00 5.92; Ti 5.04 0.00 4.66; Ti -5.07 0.00 4.66; Ti 6.70 0.00 2.27; Ti 0.83 -1.46 7.20; Ti 0.83 1.47 7.20; Ti -1.71 0.00 7.20; N 4.20 -1.46 5.93; N 4.20 1.46 5.93; Cu -7.45 -0.01 -0.02; N -6.77 0.00 3.43; Cu 3.78 -2.18 -6.22; Cu -6.32 -0.73 -4.16; Cu -3.80 -2.19 -6.22; Ti 3.35 0.00 7.20; Ti -1.70 -2.91 7.20; Ti -1.70 2.92 7.20; Cu 5.05 0.00 -6.21; Cu -5.06 0.00 -6.22; N -0.02 0.00 8.39; Cu 1.25 0.74 -8.28; Cu -0.01 -1.46 -8.28; Cu -1.28 0.73 -8.28; Ti -4.23 -1.46 7.20; Ti -4.23 1.47 7.20; Cu 2.52 -1.46 -8.28; Cu -0.01 2.92 -8.28; Cu -2.54 -1.46 -8.28; N 2.51 -1.46 8.43; N 2.51 1.46 8.43; N -0.02 -2.92 8.43; N -0.02 2.92 8.43; N -2.54 -1.46 8.43; N -2.54 1.46 8.43; N 6.73 0.00 5.93; Cu 3.78 0.73 -8.27; Cu 1.25 -3.65 -8.28; Cu -3.80 0.74 -8.28; Ti 1.64 0.00 9.57; Ti -0.84 -1.43 9.57; Ti -0.84 1.44 9.57; N 5.04 0.00 8.39; Cu 7.58 0.00 -6.22; Cu 5.05 -1.46 -8.27; N -5.07 0.00 8.39; Cu -5.06 -1.46 -8.28; Ti -6.76 0.00 7.20; Ti 1.69 -2.94 9.57; Ti 1.69 2.95 9.57; Ti -3.42 0.00 9.57; Cu 6.31 0.74 -8.27; Cu 1.26 -0.70 -10.34; Cu -0.04 1.46 -10.34; Cu -1.25 -0.75 -10.34; Ti 4.21 -1.43 9.57; Ti 4.21 1.44 9.57; Cu 2.52 1.46 -10.34; Cu -0.01 -2.92 -10.33; Cu -2.54 1.46 -10.33; Cu 2.49 -2.92 -10.34; Cu 1.27 3.63 -10.34; Cu -3.80 -0.70 -10.34; Cu 3.80 -0.75 -10.34; Cu 5.01 1.45 -10.34; Ti 6.70 0.00 9.57; Cu -0.02 0.00 11.78; Cu 1.18 -2.07 11.85; Cu 1.18 2.07 11.85; Cu -2.41 0.01 11.85; Cu 6.32 -0.70 -10.34; Cu 2.65 0.01 11.85; Cu -1.34 -2.30 11.85; Cu -1.35 2.31 11.85; Cu -3.87 2.07 11.85; Cu -3.88 -2.07 11.85; Cu 5.04 0.00 11.78; Cu -5.07 0.00 11.78; Cu -7.47 0.01 11.85"}, "run_times": ["relaxations with the learned potential PET-MAD, which propose the guest's sites, 3 runs (108 to 147 atoms): 103 to 217 s each on 16 vCPUs (AMD EPYC, Intel Xeon).", "r²SCAN relaxation, 14 runs (108 to 148 atoms): 87 to 1,840 s each on 8 vCPUs (AMD EPYC, Intel Xeon).", "r²SCAN single point, with a search for lower electronic states, in the DFT code, 11 runs (108 to 148 atoms): 36 to 212 s each on one H200.", "PBEsol stresses of the perfect crystal, for its lattice, in the DFT code (1 atoms): 4 s on 16 vCPUs (AMD EPYC).", "PBEsol single point, with a search for lower electronic states, in the DFT code, 6 runs (108 to 147 atoms): 22 to 76 s each on one H200.", "RPBE stresses of the perfect crystal, for its lattice, in the DFT code (1 atoms): 5 s on 16 vCPUs (AMD EPYC).", "RPBE single point, with a search for lower electronic states, in the DFT code, 5 runs (108 to 147 atoms): 28 to 72 s each on one H200.", "RPBE single point, with a search for lower electronic states, in the DFT code (108 atoms): 30 s on one H100.", "r²SCAN relaxation (147 atoms): 54 s on one H100.", "r²SCAN relaxation, 4 runs (147 atoms): 28 to 35 s each on one H200.", "r²SCAN relaxation, in which at least one calculation stopped for want of memory, 2 runs: 537 to 1,402 s each on 16 vCPUs (AMD EPYC).", "r²SCAN relaxation, 2 runs (148 atoms): 1,695 to 2,536 s each on 32 vCPUs (Intel Xeon).", "r²SCAN single point, with a search for lower electronic states, in the DFT code (148 atoms): 200 s on one H100.", "PBEsol single point, with a search for lower electronic states, in the DFT code (148 atoms): 1,172 s on 32 vCPUs (AMD EPYC).", "RPBE single point, with a search for lower electronic states, in the DFT code (148 atoms): 1,278 s on 32 vCPUs (AMD EPYC)."]}